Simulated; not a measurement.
{"formula": "Li2MnSnCl8", "space_group": "P2/m", "property": "effective masses", "method": {"name": "r²SCAN+U+rVV10 without spin–orbit coupling or phonons, as the bare bands' conductivity masses, averaged over each edge's carriers at 300 K", "program": "The DFT code and BoltzTraP2 26.3.1"}, "notes": ["A carrier's mass is the harmonic mean over directions.", "The distance to the next band is the least at one k-point, among the states within 0.1 eV of the edge.", "The moments are held in their order, which a real crystal may have lost at 300 K. Another order, even of nearly the same energy, can halve or double a heavy mass.", "Values are capped at 50 mₑ. A heavier mass is only rough, and the interpolation's noise can make it far too light.", "These masses can depend strongly on the U, and with the same U two codes differed by a quarter in one of our tests. Real carriers in such a crystal may hop as small polarons, which are left out.", "The remaining notes are on the crystal's structure and ground state.", "In our tests on five chlorides and bromides, the gap in r²SCAN with a U was up to 1.5 eV too narrow.", "r²SCAN+U+rVV10 can choose the wrong magnetic order, or give one to a crystal that really has none."], "caution": "Some of these results are doubtful; see the notes after them.", "values": {"electron_mass_mₑ": 0.9, "electron_masses_by_direction_mₑ": {"at 2° from [101]": 0.54, "along b": 0.98, "at 4° from [10−1]": 2.1}, "electron_density_of_states_mass_mₑ": 0.94, "effective_density_of_conduction_states_at_300_K_per_cm3": 2.3e+19, "distance_to_the_next_conduction_band_of_its_spin_eV": 0.57, "hole_mass_mₑ": 16, "hole_masses_by_direction_mₑ": {"at 2° from [101]": 6.4, "at 5° from [10−1]": 50, "along b": "over 50"}, "hole_density_of_states_mass_mₑ": 14, "effective_density_of_valence_states_at_300_K_per_cm3": 1.3e+21, "distance_to_the_next_valence_band_of_its_spin_eV": 0.62}, "structure": {"cell": {"a": 5.835, "b": 7.503, "c": 6.104, "beta": 94.75}, "sites": [["Li", "2i", 0, 0.2315, 0], ["Mn", "1g", 0.5, 0, 0.5], ["Sn", "1h", 0.5, 0.5, 0.5], ["Cl", "2m", 0.228, 0, 0.1776], ["Cl", "2n", 0.2324, 0.5, 0.1711], ["Cl", "4o", 0.2758, 0.2632, 0.662]], "relaxed_in": "r²SCAN+U+rVV10 (U = 1.7 eV on Mn)", "starting_structure": "a calculated one from the Alexandria database"}, "ground_state": {"method": "r²SCAN+U+rVV10", "program": "dft", "energy_above_hull_meV_per_atom": 49, "magnetic_order": "antiferromagnetic"}, "notes_on_the_results": {"notes": ["Holes: 6.40 mₑ at 2° from [101], 49.5 at 5° from [10−1] and 62 along b, with a harmonic mean of 15.6. Their density-of-states mass, with all bands and valleys, is 13.8 mₑ. At the edge's own wavevector, the next band of its spin lies 0.70 eV lower. Among the states within 0.1 eV of the edge, that vertical distance falls to about 0.62 eV.", "The magnetic cell is twice as large as the crystal's primitive cell. That folds the bands, so the next band can be the same one, brought from another wavevector.", "The remaining notes are on the crystal's structure and ground state.", "The crystal's strongest bonds, judged by their lengths, formed layers before its relaxation, and now form a three-dimensional network."], "on_the_method": {"known_error": "We have no test on magnets or on bands as narrow as its holes', whose masses depend strongly on the functional and the U, and whose real carriers often hop as small polarons."}}, "run_times": {"this_property": ["r²SCAN+U+rVV10 single point with band energies, 6 runs (24 atoms, 80 k-points, spin-polarised): from 28 s (bands at 1 k-point) to 2.3 min (bands at 320 k-points) on 16 vCPUs (Intel Xeon), summing to 8.8 min.", "BoltzTraP2, band interpolation and Boltzmann transport (24 atoms, 6 bands, 531 irreducible k-points): 7 s on 4 vCPUs (Intel Xeon).", "Together these used 2.3 vCPU-hours."]}}